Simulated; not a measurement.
{"formula": "RbMnCl3", "space_group": "Pm-3m", "property": "lattice thermal conductivity", "of": {"temperature_K": 300}, "method": {"name": "the phonons' Boltzmann equation by relaxation times, with three-phonon and isotope scattering but none by spins, and wave-like tunnelling between branches, on forces from r²SCAN+U", "program": "The DFT code and phono3py 4.13, with our own scripts for the force constants", "known_error": "In our tests near 300 K, some in PBEsol, crystals that were too anharmonic for this method or had imaginary modes came out at 0.3 to 4 times the measured value."}, "notes": ["The crystal is taken as perfectly ordered, and any mixing of its elements on one kind of site, as in a solid solution, would usually lower the conductivity, and greatly if their masses differ widely.", "The forces are those of the antiferromagnetic state that was calculated, at 0 K. Heat that the spins carry is left out, and so is their scattering of phonons. That scattering would lower the lattice's part, above all where the spins are disordered. In our test at 300 K, MnF₂, MnO and MnTe, and NiO and Fe₂O₃ with a U, came out at 0.7 to 1.4 times their measured conductivities, but Cr₂O₃ at 3.4 times.", "The remaining notes are on the crystal's structure and ground state.", "In our tests on five chlorides and bromides, the gap in r²SCAN with a U was up to 1.5 eV too narrow.", "r²SCAN+U can choose the wrong magnetic order, or give one to a crystal that really has none."], "caution": "Some of these results are doubtful; see the notes after them.", "structure": {"cell": {"a": 5.071}, "sites": [["Rb", "1a", 0, 0, 0], ["Mn", "1b", 0.5, 0.5, 0.5], ["Cl", "3c", 0, 0.5, 0.5]], "relaxed_in": "r²SCAN+U (U = 1.7 eV on Mn)", "starting_structure": "a calculated one from the Materials Cloud three-dimensional crystals database, as copied in the data set Massive Atomic Diversity"}, "values": {"conductivity_W_per_m_K": null}, "ground_state": {"method": "r²SCAN+U", "program": "dft", "energy_above_hull_meV_per_atom": 0, "magnetic_order": "antiferromagnetic"}, "notes_on_the_results": {"notes": ["The conductivity isn't settled, since the fitted force constants give imaginary phonons, among them one of 15i cm⁻¹ at R (in the Brillouin zone of Pm-3m), with 100% of its kinetic energy on Cl, so the crystal may be unstable at 0 K in this method, though the error from the fit or the k-points can be as large in a soft mode.", "With the imaginary modes simply left out, phono3py gives 0.67 W/(m K) at 300 K, as a mean over directions. That is by relaxation times and tunnelling, and without four-phonon scattering. It may be far off, and counts as no value. In our test in DFT, five real crystals with modes of up to 110i cm⁻¹ came out at 0.3 to 1.9 times their measured conductivities.", "Its harmonic spectrum, by frozen waves, leaves it unsettled whether any mode is imaginary. The lowest came out at 9i cm⁻¹ at R."]}, "run_times": {"this_property": ["Drawing of randomly displaced supercells: 1 s on 4 vCPUs (AMD EPYC).", "r²SCAN+U single point, 32 runs (spin-polarised): from 9 s (50 atoms, 2 k-points) to 29 s (50 atoms, 9 k-points) on 16 vCPUs (AMD EPYC), summing to 7.7 min.", "r²SCAN+U single point, 18 runs (spin-polarised): from 19 s to 31 s (both of those: 40 atoms, 2 k-points) on 4 vCPUs (AMD EPYC), summing to 7.6 min.", "PBEsol+U single point, 2 runs (10 atoms, spin-polarised): 7 s (4×4×4 k-mesh) and 9 s (6×6×6 k-mesh) on 4 vCPUs (AMD EPYC).", "PBEsol+U relaxation (10 atoms, 4×4×4 k-mesh, spin-polarised, 4 steps): 10 s on 4 vCPUs (AMD EPYC).", "PBEsol+U single point with band energies, 2 runs (10 atoms, 6×6×6 k-mesh, spin-polarised): 10 s (bands at 5 k-points) and 13 s (bands at 20 k-points) on 4 vCPUs (AMD EPYC).", "PBEsol+U DFPT permittivity and Born charges with their ground state (10 atoms, 4×4×4 k-mesh, 4×4×4 k-mesh for the field's response in a reduced basis, 8×8×8 k-mesh for the sum of the electric susceptibility, spin-polarised): 68 s on 16 vCPUs (AMD EPYC).", "phono3py, harmonic phonons, after a fit of force constants to given forces (5 atoms, 2,197 q-points): 6 s on 16 vCPUs (Intel Xeon).", "phono3py, phonon Boltzmann transport by relaxation times with three-phonon scattering, after a fit of force constants to given forces (5 atoms, 2,197 q-points): 33 s on 16 vCPUs (Intel Xeon).", "Together these used 3.1 vCPU-hours."]}}